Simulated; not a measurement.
{"formula": "Ba2MnS3F2", "space_group": "Pnma", "property": "band gap and magnetic moments under pressure", "method": {"name": "r²SCAN, from cells of slightly less and more volume with the shape and atoms relaxed, at 0 K", "program": "dft", "known_error": "In our tests of r²SCAN on nine mostly stiff crystals without moments, the gap's dE/d ln V was on average 1.0 eV from the measured one and its dE/dP 7 meV per GPa, though a soft crystal's error per GPa can be many times that, and those tests say nothing of a magnet's slopes."}, "notes": ["The remaining notes are on the crystal's structure and ground state.", "r²SCAN can choose the wrong magnetic order, or give one to a crystal that really has none."], "caution": "Some of these results are doubtful; see the notes after them.", "values": {"gap_slope_with_pressure_meV_per_GPa": 9.9, "gap_slope_with_log_volume_eV": -0.42, "least_direct_gap_slope_with_log_volume_eV": -0.99, "log_moment_slope_with_log_volume": 0.25, "hydrostatic_bulk_modulus_GPa": 41.9}, "structure": {"cell": {"a": 6.251, "b": 18.569, "c": 6.265}, "sites": [["Ba", "8d", 0.2478, 0.0798, 0.001], ["Mn", "4c", 0.3565, 0.25, 0.372], ["S", "4c", 0.2077, 0.25, 0.0462], ["S", "8d", 0.25, 0.149, 0.5016], ["F", "8d", 0.0009, 0.0011, 0.748]], "relaxed_in": "r²SCAN", "starting_structure": "a guess, made by putting other elements into another crystal's structure, and relaxing or resizing it with learned potentials"}, "ground_state": {"method": "r²SCAN", "program": "dft", "energy_above_hull_meV_per_atom": 76, "band_gap_eV": 0.2, "magnetic_order": "ferromagnetic", "kind_of_order_is_decided_in_this_method": false}, "notes_on_the_results": {"notes": ["With 1% less and more volume (steps of 0.01 in ln V), and the shape and atoms relaxed, in the same magnetic order, the pressure changes by +0.43 and −0.41 GPa, which is a bulk modulus of 41.9 GPa. Each 1% of volume changes a by 0.37%, b by 0.11% and c by 0.51%.", "The r²SCAN gap changes by +4 meV when squeezed and by −4 meV when stretched, so dE/d ln V is −0.42 eV and dE/dP is 9.9 meV per GPa.", "The least direct gap changes by +10 meV when squeezed and by −10 meV when stretched, so its dE/d ln V is −0.99 eV and its dE/dP is 23.7 meV per GPa.", "The integral of the spin density's size, which is 0.47 μB per atom, changes by −0.26% when squeezed and by +0.24% when stretched, so d ln m/d ln V is 0.25. The net moment doesn't change.", "A slope of under 1 eV in the volume is within the method's error, so even its sign is unsure.", "The remaining notes are on the crystal's structure and ground state.", "The magnetic order is undecided, since the lowest states are too close to rank with confidence.", "Without a U, the gap in r²SCAN of a compound with moments on an open d shell can be several times too narrow."]}, "run_times": {"this_property": ["r²SCAN relaxation in a fixed cell, 6 runs (32 atoms, 50 k-points, spin-polarised): from 61 s (1 step) to 2.2 min (5 steps) on 16 vCPUs (Intel Xeon), summing to 11 min.", "r²SCAN single point with band energies, 3 runs (32 atoms, 50 k-points, spin-polarised): from 94 s to 1.9 min (both of those: bands at 42 k-points) on 16 vCPUs (Intel Xeon), summing to 5.2 min.", "Together these used 4.2 vCPU-hours."]}}